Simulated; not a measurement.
{"formula": "CsTlHgSe2", "space_group": "P2/c", "property": "electric field gradients and quadrupole couplings", "method": {"name": "r²SCAN+rVV10", "program": "dft", "known_error": "These runs use's own PAW data, which differ from the ground state's."}, "notes": ["The gradients are for atoms at rest. Vzz is the tensor's principal value of largest size. A coupling is the size of eQVzz/h, for the isotope's tabulated quadrupole moment Q (Stone, IAEA, INDC(NDS)-0833, 2021).", "Spin–orbit coupling is left out, which can move the gradients at and beside Tl and Hg. In our tests it moved some heavy elements' by next to nothing, and Bi's in Bi₂Se₃ by over half.", "We haven't compared a gradient at Tl and Hg with measurement, so the known error doesn't cover it.", "The remaining notes are on the crystal's structure and ground state.", "The gap in r²SCAN+rVV10 is typically 20 to 30% too narrow, by our tests."], "caution": "Some of these results are doubtful; see the notes after them.", "values": {"sites": {"Cs": {"Vzz_1e21_V_per_m2": -2.78, "asymmetry": 0.93, "isotope": "133Cs", "quadrupole_coupling_size_MHz": 0.23, "highest_NQR_line_MHz": 0.045}, "Tl": {"Vzz_1e21_V_per_m2": 25.2, "asymmetry": 0.42}, "Hg": {"Vzz_1e21_V_per_m2": -62.1, "asymmetry": 0.07, "Vzz_axis": "towards a neighbouring Se", "isotope": "201Hg", "quadrupole_coupling_size_MHz": 581, "highest_NQR_line_MHz": 291}, "Se": {"Vzz_1e21_V_per_m2": 30.2, "asymmetry": 0.34}}}, "structure": {"cell": {"a": 7.821, "b": 6.32, "c": 6.996, "beta": 102.63}, "sites": [["Cs", "2e", 0, 0.237, 0.25], ["Tl", "2f", 0.5, 0.0468, 0.25], ["Hg", "2b", 0.5, 0.5, 0], ["Se", "4g", 0.2506, 0.2807, 0.8229]], "relaxed_in": "r²SCAN+rVV10", "starting_structure": "a calculated one from the Alexandria database"}, "ground_state": {"method": "r²SCAN+rVV10", "program": "dft", "energy_above_hull_meV_per_atom": 40, "magnetic_order": "none"}, "notes_on_the_results": {"notes": ["Among the atoms of Hg, Vzz lies along 2 different directions.", "Where the asymmetry is near 1, Vzz's sign and axis say little.", "The remaining notes are on the crystal's structure and ground state.", "The crystal's relaxation moved far from the starting structure."]}, "run_times": {"this_property": ["r²SCAN+rVV10 single point with electric field gradients (10 atoms, 120 k-points): 49 s on 4 vCPUs (Intel Xeon)."]}}